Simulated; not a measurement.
{"formula": "Lu2O3", "space_group": "Ia-3", "property": "point defect", "of": {"defect": "Hf on Lu's site", "site": ["Lu", "8a", 0, 0, 0]}, "method": {"name": "HSE06 supercell at one k-point, with the atoms relaxed from where r²SCAN left them after a search in PBEsol, and corrected for its size, with r²SCAN's changes of energy in a larger supercell of 160 atoms", "program": "VASP 6.6.1, with our DFT code for the band gap and the permittivities, and pydefect 0.10.1 for the correction", "known_error": "Twenty donors' levels were 0.13 eV from measured ones on average, but the eight deeper than 0.1 eV were 0.3 off and the worst 1.2; those tests had no larger supercell and no relaxation in the hybrid."}, "notes": ["Where Hf has a partly filled d or f shell, its levels are less sure, since its starting structures and spins come from semilocal functionals, and a hybrid too can misplace such a shell.", "Only the nearest neighbours are listed, so longer bonds may be left out. An element's sites are numbered in the order in which the structure lists them.", "The remaining notes are on the crystal's structure and ground state.", "The gap in r²SCAN is typically 20 to 30% too narrow, by our tests."], "caution": "Some of these results are doubtful; see the notes after them.", "values": {"host_band_gap_eV": 5.36, "stable_charges": [1, 0], "further_charges_may_be_stable": true, "transition_levels": [{"charges": "+1/0", "above_valence_band_eV": null, "below_conduction_band_eV": null}]}, "structure": {"cell": {"a": 10.359}, "sites": [["Lu", "8a", 0, 0, 0], ["Lu", "24d", 0.2831, 0, 0.25], ["O", "48e", 0.0975, 0.1417, 0.6299]], "relaxed_in": "r²SCAN", "starting_structure": "a calculated one from the Materials Project"}, "ground_state": {"method": "r²SCAN", "program": "our DFT code", "energy_above_hull_meV_per_atom": 0, "magnetic_order": "none"}, "notes_on_the_results": {"notes": ["Charges from +1 to −1 were calculated, in a supercell of 80 atoms whose images lie 10.4 Å apart. There, at one mean-value k-point, away from Γ, VASP relaxed 26 defect structures with PBEsol, and then, with r²SCAN, the best at each charge that the defect held. A relaxation stops, often at its first step in the second functional, once it is predicted to gain under 4 meV more in the first or 8 meV in the second, and that gain is counted. One that runs out of steps may have up to 50 meV left. The size correction (after Kumagai and Oba) uses a static permittivity of 12.6. Each of two sites of Lu had its own search through the charges. The numbers here are for the site Lu1, on which the defect costs least in r²SCAN, to within 0.05 eV, at a charge of 0.", "VASP then relaxed the perfect cell and three of the defect's structures in HSE06, on the same lattice. The perfect cell's atoms hardly moved. The valence-band top is the perfect cell's highest level, moved by r²SCAN's step from its k-point to the true top, and the gap of 5.4 eV is HSE06's by our DFT code.", "With r²SCAN, VASP also relaxed the states that are stable or nearly so in a larger supercell, of 160 atoms whose images lie 14.6 Å apart, and corrected them likewise. That changed their energies by +0.02 eV at +1, +0.03 eV at 0 and +0.04 eV at −1. HSE06 wasn't run in that cell, and its energies at those charges are given the same changes.", "As the Fermi level rises through the gap, the defect's charge goes from +1 to 0. (+1/0) isn't settled: at a charge of 0, the study in r²SCAN, with self-interaction taken out, traps its electron, and the hybrid binds it less than that study does, and by under 0.6 eV if at all, starting from a structure from that study. Whatever that state's energy, the charges +1 and −1 cross 5.30 eV above the valence-band top and 0.06 eV below the conduction-band bottom, so the donor level is at least that deep. It isn't known whether the defect can turn negative.", "Counting from the valence-band top, the study from r²SCAN's energies, in the same gap, has (+1/0) at 4.86 eV. That study's energy at a charge of 0 isn't plain r²SCAN's, whose self-interaction tends to spread a carrier. The trapped electron's energy is taken from its orbital, as calculated in the same structure without that carrier. Not all of that study's levels are settled.", "At a charge of +1, it has 6 O at 2.09 Å, where Lu had 6 O at 2.23 Å.", "The defect's own relaxation in HSE06 gained 0.01 eV at +1 and 0.01 eV at −1. With self-interaction taken out, the study in r²SCAN traps an electron 0.49 eV from the conduction-band bottom, at a charge of 0. Methods can differ by half an eV or more on such a carrier, even on one structure.", "The levels on the other site are only for information, and are from r²SCAN's energies in the first supercell, counted from HSE06's valence-band top. On Lu2 it costs 0.03 eV less in mid-gap, and has (+1/0) at 4.95 eV.", "These further numbers aren't settled. A state at a charge of 0 isn't counted, since a carrier is bound less than in r²SCAN with its self-interaction taken out. If it is counted, then by HSE06's own states, at +1, 0 and −1, (+1/0) lies 0.12 eV below the conduction-band bottom.", "No starting structure put a second electron into the first one's distortion, so a state with two may lie lower than any here, which would deepen its level or add one.", "HSE06 often makes so wide a gap too narrow, by a few tenths of an eV or, in the widest, by over 2 eV, so levels may lie further from one edge or both than is given, and one just inside the true gap may be missed.", "The remaining notes are on the crystal's structure and ground state.", "Only estimates put some other structures of this formula higher, so one may still be lower. They rest partly on a stored DFT result in our DFT code's r²SCAN+rVV10, shifted by a fit to the scale of our DFT code's r²SCAN, and partly on a structure that a learned potential relaxed, and DFT didn't."]}, "run_times": {"this_property": ["Our DFT code, r²SCAN single point (40 atoms, 3×3×3 k-mesh): 17 s on 4 vCPUs (AMD EPYC).", "Our DFT code, HSE06 single point with band energies (40 atoms, 3×3×3 k-mesh, bands at 3 k-points): 3.6 min on 32 vCPUs (AMD EPYC).", "Our DFT code, r²SCAN single point with band energies (40 atoms, 32 k-points, bands at 4 k-points): 18 s on 4 vCPUs (AMD EPYC).", "Our DFT code, r²SCAN DFPT Γ-point phonons, permittivity and Born charges with their ground state (40 atoms, 3×3×3 k-mesh, further k-points of its own for the field's response): 3.4 min on 16 vCPUs (AMD EPYC).", "pydefect, finite-size charge corrections, 44 runs: 2 to 6 s each on 4 vCPUs, summing to 2.1 min.", "Its runs, timed or not, include those on the perfect crystal, and the semilocal search for the defect's structures."]}}